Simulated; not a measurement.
{"material": "amorphous SiO₂/largely crystalline HfO₂ with an oxide layer of 50% Dy and 50% Sm", "family": "dipole layers between amorphous silica and largely crystalline hafnia", "design": {"dopant": "Dy", "codopant": "Sm", "share": 50}, "added_cations_1e14_per_cm2": {"Dy": 3.63, "Sm": 3.63}, "method": "Learned potentials made this structure. NEP89 quenched the two films, and PET-MAD relaxed them, and then, with every mass set to 25 u, melted the middle of the stack at 5000 K, held it at 3200 K for 4.5 ps, cooled it to 1400 K in 9 ps and then to 100 K, and relaxed it. r²SCAN in our DFT code at 500 eV (PAW, Γ point, dipole correction) then relaxed it for up to 12 steps, towards 0.12 eV/Å. Atoms tagged 0 stayed where the potentials put them, and those tagged 2 moved as one body. The undoped stacks' and crystalline oxides' values were calculated beforehand in our DFT code, with the same PAW files. A threshold shift is the vacuum step of a blank, which is the same stack with a layer of HfO₂, less this stack's. The learned potential is poor for open 4f shells, so it melted Y in place of Dy, and only the DFT relaxation tells the two apart. There Dy is trivalent, with its 4f electrons held in the core, so their levels are left out of the gap. The learned potential is poor for open 4f shells, so it melted Y in place of Sm, and only the DFT relaxation tells the two apart. There Sm is trivalent, with its 4f electrons held in the core, so their levels are left out of the gap.", "check_against_measurements": "This method missed its check: for six elements, differences between mean shifts were 0.32 V off, where 0.25 was allowed and predicting no change gives 0.44. That supports a large change's direction, and not its size. The other quantities are unchecked. Measured with Dy alone, in other stacks: about −0.25 V from a 1 nm cap, of which an unknown share reached the interface (Van Elshocht et al., Journal of Vacuum Science and Technology B 27, 209, 2009). No measured shift was compared for Sm.", "limits": "There is no silicon channel, gate metal or fixed charge, and the layer was put at the interface by hand. The potentials have no explicit long-range electrostatics. PET-MAD's energies favour large dipoles more than r²SCAN's do, so it probably exaggerates differences between layers. The slab's free faces can set its gap. The melt's height is fixed by an assumed volume for each oxide, which the added thickness mostly repeats.", "note": "This is one small glass. Its step scatters from glass to glass by 0.6 to 1.2 V, depending on the layer, so only the mean of many is a prediction. A state's shares are as our DFT code divides it among the atoms, and another division would give other shares.", "caution": "Some of these results are doubtful; see the notes after them.", "zero_of_the_shifts": "The blank only adds HfO₂ to HfO₂, which should shift nothing, yet its vacuum step lies 0.26 ± 0.05 V from that of the stack with no layer, for an unknown cause. So the zero of these shifts is unsure by about that much, and those from the blank were mostly more negative than the measured ones.", "threshold_shift_of_all_cells_V": {"mean": -0.524, "standard_error": 0.077, "cells": 128, "mean_from_the_stack_with_no_layer": -0.259}, "r2SCAN": {"vacuum_step_hafnia_less_silica_eV": -0.934, "slab_gap_eV": 4.148, "highest_filled_state_shares": {"Si": 0.0, "O": 0.95, "Hf": 0.01, "Sm": 0.02, "Dy": 0.01}, "lowest_empty_state_shares": {"Si": 0.0, "O": 0.39, "Hf": 0.6, "Sm": 0.0, "Dy": 0.0}, "threshold_shift_V": -0.332, "largest_force_left_eV_per_angstrom": 0.106, "dopants": {"Dy": {"effective_coordination_number": 5.18, "oxygen_bond_angstrom": 2.258, "share_of_its_oxygens_on_Si": 0.41, "share_of_its_oxygens_on_Hf": 0.41}, "Sm": {"effective_coordination_number": 5.24, "oxygen_bond_angstrom": 2.328, "share_of_its_oxygens_on_Si": 0.28, "share_of_its_oxygens_on_Hf": 0.56}}, "Si_O_Si_bridges": 43, "oxygens_on_one_Si": 9, "O_O_bonds": 0}, "structure_from_the_learned_potentials": {"cell_angstrom": [10.5, 10.5, 29.0], "elements": "Si O Si O O O O O O Si O O Si O O O Si O O O Si O O O Si O O O O O Si O Si Si Si Si Si Si O O O O O Si Si O O O Si O O Si O Si Si O O Si O Si O O O O Si O O O O O Si O O O O Hf O O O O Hf O O Hf O Hf Hf O O O O O Hf O Hf O Hf O Hf Hf Hf O Hf O Hf O Hf O Hf O O Hf O O Hf O Hf O O O O O O Hf Hf Hf Hf O O O O Hf O O O O O O O O O Hf O O Sm O Dy O O O Dy O Sm O O O O Sm Sm Dy O O Dy O", "tags": "11010110011110111000000011111010111100011100100100101001100110111001000112222112122212121111211211121212221122211211221112111221122222221111221211111111111111111111", "positions_angstrom": [[8.889, 5.126, 14.011], [0.585, 1.162, 16.62], [9.562, 9.841, 6.342], [10.108, 8.334, 11.717], [8.583, 8.67, 5.734], [10.143, 2.538, 11.872], [2.107, 0.956, 11.659], [3.155, 3.699, 7.897], [9.185, 4.072, 5.637], [3.021, 4.644, 11.251], [2.904, 0.714, 9.234], [10.372, 0.327, 10.533], [7.723, 8.402, 9.506], [2.905, 9.26, 7.63], [4.077, 9.041, 10.079], [6.124, 3.156, 10.119], [2.828, 9.591, 9.206], [1.441, 1.63, 7.332], [7.373, 2.01, 5.816], [2.531, 6.176, 7.347], [7.741, 3.559, 6.268], [5.068, 5.57, 7.626], [2.299, 7.861, 5.406], [6.284, 1.317, 8.088], [2.396, 1.741, 10.35], [1.358, 2.752, 9.616], [9.262, 8.903, 9.337], [3.766, 5.035, 12.58], [8.407, 0.59, 12.187], [8.574, 0.166, 7.359], [8.339, 10.114, 13.471], [7.752, 3.458, 7.924], [5.245, 9.772, 10.979], [7.118, 2.438, 9.027], [5.168, 2.397, 11.19], [9.318, 1.391, 11.121], [7.122, 0.737, 6.832], [2.515, 6.272, 5.729], [0.587, 4.054, 7.352], [6.654, 9.39, 10.226], [3.586, 2.974, 10.795], [3.345, 5.407, 9.82], [2.121, 0.061, 5.428], [1.067, 1.28, 5.764], [8.642, 7.54, 12.016], [4.037, 5.784, 5.252], [10.129, 0.573, 5.429], [1.456, 8.937, 9.817], [3.575, 5.255, 8.181], [0.416, 9.106, 6.854], [9.2, 6.094, 15.262], [7.108, 8.424, 6.433], [8.912, 6.155, 12.716], [5.492, 5.781, 6.066], [1.964, 9.177, 6.303], [4.999, 9.632, 12.578], [7.279, 0.344, 14.47], [1.657, 3.068, 8.069], [7.347, 8.009, 7.992], [0.691, 3.443, 12.719], [7.874, 7.222, 10.622], [6.373, 9.893, 6.273], [5.101, 0.875, 10.692], [1.437, 4.443, 11.613], [10.47, 9.237, 10.354], [0.985, 2.749, 5.054], [1.237, 5.369, 5.181], [8.35, 1.884, 9.92], [6.233, 7.219, 5.8], [6.572, 4.59, 5.74], [0.334, 4.105, 5.752], [7.828, 8.606, 12.981], [4.16, 8.743, 16.568], [2.383, 8.255, 22.125], [0.62, 3.321, 23.94], [4.132, 7.141, 22.412], [5.877, 5.735, 21.926], [0.732, 1.67, 20.086], [4.098, 1.58, 20.378], [7.636, 0.514, 23.877], [5.839, 0.502, 19.86], [4.128, 3.325, 23.938], [0.626, 0.512, 23.883], [4.125, 1.89, 22.414], [4.14, 6.822, 20.265], [0.632, 7.138, 22.418], [9.454, 5.402, 19.749], [7.623, 3.324, 23.936], [5.784, 1.71, 18.255], [7.613, 1.678, 20.262], [0.676, 8.245, 16.543], [9.441, 4.098, 17.982], [9.374, 4.474, 23.513], [7.719, 4.383, 19.966], [7.69, 2.942, 18.373], [2.37, 0.478, 21.928], [9.352, 0.246, 19.843], [9.457, 6.84, 18.268], [5.971, 5.594, 19.699], [2.374, 4.473, 23.513], [2.399, 0.454, 19.82], [5.875, 3.006, 22.118], [0.618, 8.276, 18.621], [4.124, 5.765, 23.88], [0.622, 1.888, 22.411], [4.138, 8.573, 23.94], [7.734, 8.152, 18.374], [0.605, 6.893, 20.291], [5.877, 4.475, 23.507], [7.631, 8.574, 23.938], [5.882, 8.258, 22.117], [3.998, 8.063, 18.399], [1.622, 3.982, 16.794], [9.375, 5.734, 21.932], [2.36, 5.56, 19.865], [5.236, 2.392, 12.778], [9.385, 9.726, 23.509], [9.385, 8.256, 22.125], [3.906, 4.403, 19.321], [2.226, 9.763, 14.35], [7.225, 9.15, 16.716], [0.636, 8.571, 23.946], [7.592, 4.203, 14.079], [4.361, 3.096, 17.839], [0.656, 2.669, 17.988], [7.627, 1.89, 22.407], [5.884, 9.723, 23.508], [7.637, 6.886, 20.198], [4.506, 3.564, 15.909], [5.879, 0.481, 21.926], [7.623, 5.766, 23.885], [7.631, 7.141, 22.412], [4.128, 0.514, 23.882], [2.373, 3.002, 22.128], [9.38, 0.481, 21.922], [2.368, 5.73, 21.93], [4.429, 9.613, 19.584], [7.442, 9.659, 19.697], [4.474, 0.731, 15.279], [7.713, 2.233, 16.452], [0.626, 5.763, 23.89], [2.383, 9.724, 23.514], [5.875, 7.128, 18.302], [9.374, 3.008, 22.12], [2.512, 10.485, 16.38], [1.912, 2.808, 13.61], [3.411, 0.752, 13.305], [2.3, 9.481, 18.36], [6.096, 4.277, 18.101], [1.692, 6.246, 14.865], [8.954, 0.346, 16.374], [2.275, 6.824, 18.279], [0.338, 5.792, 16.559], [9.287, 1.555, 18.362], [0.593, 9.663, 20.135], [0.792, 4.365, 19.621], [2.704, 1.744, 18.15], [2.896, 4.501, 14.642], [5.65, 9.425, 15.146], [0.778, 8.204, 14.412], [9.437, 9.436, 18.218], [10.273, 4.242, 13.785], [6.354, 2.615, 14.789], [9.653, 9.88, 14.373]]}, "structure_after_r2SCAN": {"cell_angstrom": [10.5, 10.5, 29.0], "elements": "Si O Si O O O O O O Si O O Si O O O Si O O O Si O O O Si O O O O O Si O Si Si Si Si Si Si O O O O O Si Si O O O Si O O Si O Si Si O O Si O Si O O O O Si O O O O O Si O O O O Hf O O O O Hf O O Hf O Hf Hf O O O O O Hf O Hf O Hf O Hf Hf Hf O Hf O Hf O Hf O Hf O O Hf O O Hf O Hf O O O O O O Hf Hf Hf Hf O O O O Hf O O O O O O O O O Hf O O Sm O Dy O O O Dy O Sm O O O O Sm Sm Dy O O Dy O", "tags": "11010110011110111000000011111010111100011100100100101001100110111001000112222112122212121111211211121212221122211211221112111221122222221111221211111111111111111111", "positions_angstrom": [[9.039, 5.199, 13.956], [0.908, 1.286, 16.5], [9.562, 9.841, 6.342], [10.188, 8.406, 11.649], [8.583, 8.67, 5.734], [10.258, 2.557, 11.843], [2.188, 0.948, 11.632], [3.155, 3.699, 7.897], [9.185, 4.072, 5.637], [3.109, 4.675, 11.213], [2.995, 0.756, 9.199], [10.473, 0.382, 10.355], [7.815, 8.456, 9.466], [2.905, 9.26, 7.63], [4.215, 9.095, 10.003], [6.172, 3.191, 10.082], [2.919, 9.632, 9.191], [1.441, 1.63, 7.332], [7.373, 2.01, 5.816], [2.531, 6.176, 7.347], [7.741, 3.559, 6.268], [5.068, 5.57, 7.626], [2.299, 7.861, 5.406], [6.284, 1.317, 8.088], [2.464, 1.755, 10.337], [1.401, 2.759, 9.622], [9.372, 8.876, 9.254], [3.978, 5.074, 12.448], [8.588, 0.542, 12.067], [8.574, 0.166, 7.359], [8.612, 10.174, 13.419], [7.752, 3.458, 7.924], [5.392, 9.811, 10.898], [7.149, 2.434, 9.018], [5.24, 2.484, 11.191], [9.45, 1.429, 11.035], [7.122, 0.737, 6.832], [2.515, 6.272, 5.729], [0.587, 4.054, 7.352], [6.8, 9.548, 10.114], [3.647, 3.0, 10.777], [3.368, 5.449, 9.79], [2.121, 0.061, 5.428], [1.067, 1.28, 5.764], [8.752, 7.594, 11.998], [4.037, 5.784, 5.252], [10.129, 0.573, 5.429], [1.577, 8.958, 9.842], [3.575, 5.255, 8.181], [0.416, 9.106, 6.854], [9.387, 6.228, 15.147], [7.108, 8.424, 6.433], [9.049, 6.173, 12.612], [5.492, 5.781, 6.066], [1.964, 9.177, 6.303], [5.225, 9.573, 12.485], [7.592, 0.449, 14.414], [1.657, 3.068, 8.069], [7.347, 8.009, 7.992], [0.814, 3.464, 12.705], [7.901, 7.332, 10.64], [6.373, 9.893, 6.273], [5.123, 0.928, 10.776], [1.541, 4.491, 11.609], [10.562, 9.276, 10.277], [0.985, 2.749, 5.054], [1.237, 5.369, 5.181], [8.409, 1.93, 9.9], [6.233, 7.219, 5.8], [6.572, 4.59, 5.74], [0.334, 4.105, 5.752], [8.016, 8.653, 13.042], [4.51, 8.724, 16.462], [2.79, 8.398, 22.017], [1.027, 3.465, 23.832], [4.539, 7.285, 22.303], [6.284, 5.878, 21.818], [1.12, 1.795, 19.984], [4.506, 1.731, 20.246], [8.043, 0.658, 23.768], [6.247, 0.617, 19.762], [4.535, 3.469, 23.83], [1.033, 0.656, 23.774], [4.532, 2.034, 22.305], [4.527, 6.954, 20.16], [1.039, 7.282, 22.31], [9.835, 5.54, 19.668], [8.03, 3.468, 23.828], [6.19, 1.78, 18.128], [8.007, 1.819, 20.156], [1.08, 8.445, 16.413], [9.811, 4.212, 17.888], [9.781, 4.618, 23.405], [8.114, 4.519, 19.875], [8.079, 3.066, 18.276], [2.777, 0.622, 21.82], [9.74, 0.367, 19.743], [9.834, 6.97, 18.174], [6.362, 5.715, 19.608], [2.78, 4.617, 23.405], [2.799, 0.571, 19.724], [6.282, 3.149, 22.01], [1.01, 8.402, 18.522], [4.531, 5.909, 23.771], [1.028, 2.031, 22.303], [4.545, 8.717, 23.832], [8.127, 8.276, 18.275], [1.0, 7.033, 20.187], [6.284, 4.619, 23.399], [8.038, 8.718, 23.83], [6.289, 8.402, 22.008], [4.387, 8.154, 18.324], [1.969, 4.043, 16.69], [9.782, 5.878, 21.824], [2.739, 5.683, 19.764], [5.387, 2.518, 12.768], [9.792, 9.87, 23.401], [9.792, 8.399, 22.016], [4.286, 4.527, 19.263], [2.549, 9.734, 14.154], [7.63, 9.221, 16.604], [1.043, 8.714, 23.837], [7.734, 4.293, 14.049], [4.74, 3.152, 17.844], [1.019, 2.749, 17.899], [8.034, 2.034, 22.299], [6.291, 9.867, 23.4], [8.045, 7.016, 20.105], [4.856, 3.546, 15.913], [6.286, 0.625, 21.818], [8.03, 5.91, 23.777], [8.038, 7.285, 22.304], [4.535, 0.658, 23.773], [2.78, 3.146, 22.02], [9.787, 0.624, 21.813], [2.775, 5.873, 21.822], [4.859, 9.735, 19.461], [7.841, 9.792, 19.59], [4.784, 0.732, 15.089], [8.099, 2.346, 16.356], [1.033, 5.906, 23.782], [2.79, 9.867, 23.405], [6.28, 7.23, 18.216], [9.781, 3.152, 22.011], [2.819, 10.504, 16.244], [2.057, 2.816, 13.537], [3.7, 0.723, 13.144], [2.718, 9.555, 18.317], [6.462, 4.367, 18.046], [1.963, 6.318, 14.71], [9.298, 0.456, 16.282], [2.655, 6.929, 18.166], [0.612, 5.859, 16.459], [9.66, 1.666, 18.264], [0.986, 9.794, 20.028], [1.168, 4.504, 19.508], [3.046, 1.835, 18.066], [3.198, 4.496, 14.584], [5.993, 9.329, 14.95], [1.055, 8.273, 14.278], [9.831, 9.557, 18.123], [10.402, 4.268, 13.772], [6.6, 2.6, 14.784], [9.963, 9.975, 14.258]]}, "notes_on_the_results": {"known_limit": "Where our DFT code holds a lanthanide's 4f shell in the core, it uses pslibrary's PAW files with an added f projector. That projector was set by agreement with VASP, so a repeat in VASP isn't wholly independent. "}, "run_times": ["melt and quench of 2 cells with the learned potential PET-MAD, 64 runs (164 atoms): 3,714 to 6,602 s each on 4 vCPUs (AMD EPYC).", "r²SCAN relaxation in our DFT code, 128 runs (164 atoms): 125 to 1,239 s each on 16 vCPUs (AMD EPYC, Intel Xeon).", "HSE06 single point in our DFT code, 4 runs (164 atoms): 522 to 854 s each on 16 vCPUs (AMD EPYC, Intel Xeon)."]}